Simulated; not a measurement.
{"series": "Selective deposition: Mo(PhEt)₂ [bis(ethylbenzene)molybdenum], after each inhibitor, on two surfaces. The first is bare Mo(110), and the second is amorphous Si₃N₄ with 4.3 NH₂ and 4.3 NH per nm²", "what_changes": "the inhibitor", "about": "These values are gathered from the members' own records, and the series may have further members that aren't given here. A pair of members is compared in the methods that have both. The methods disagree on it if two put it in opposite orders, each by more than any stated margin, and it's otherwise too close to tell if one is within that margin. Signs are counted likewise. A percentage is null where the mean size is within the margin. Agreement between methods doesn't show that they're right.", "quantities": [{"quantity": "the inhibitor's binding energy on the first clean surface less that on the second, in eV, which is negative where the first binds it more strongly", "methods_and_checks": ["Plane-wave PAW DFT, on periodic slabs. Learned potentials quenched any glass and proposed the poses and paths, and r²SCAN+rVV10 refined the lowest, so it gives the structures, bond lengths and charges. The other functionals' energies are single points on those structures, with hybrids only where the slab has a gap. A lower pose or path may exist, and only a few sorts of first reaction were searched. This method's transition states missed our check against measurements: r²SCAN+rVV10 put 18 of 19, mostly of small molecules on silicon and metals, lower against the gas than experiments do, and was off by 0.38 eV on average (76% of their mean size, or 3.7 decades in a rate at 250 °C), and rev-vdW-DF2 by 0.30 eV (59%). A second check judged r²SCAN+rVV10's mean errors by pass marks that we fixed beforehand. Its measurements are mostly of small molecules, and its desorptions mostly of weakly bound ones, near 200 K. The 55 free-energy barriers to desorption from metals were 22% off, mostly too high, which passes, but is no better than guessing one value for all (rev-vdW-DF2 was 30% off, mostly too low, and misses). Without Au and Ag r²SCAN+rVV10's error is 32%, which would miss. The 31 on bare oxides and graphite were 18% off, which passes (rev-vdW-DF2 was 29% off, and misses). The 20 prefactors of desorption were 1.5 decades off, mostly too high, which only just passes, but is no better than guessing one value for all. The 16 free-energy barriers to a first reaction on metals were 26% off, mostly too low, which misses (rev-vdW-DF2 was 26% off, mostly too low, and misses). The 14 free-energy barriers to a layer's decomposition on metals were 51% off, mostly too high, which misses, and is no better than guessing one value for all (rev-vdW-DF2 was 50% off, and misses). The worst was four times too high, in a perfect layer that left its fragments no free site, and 3 more layers gave no value. The 10 chances that a precursor reacts at a collision were 4.2 decades off, too high in 8, which misses, and is no better than guessing one value for all (rev-vdW-DF2 was 4.0 decades off, too high in 8, and misses). About half of those references are our estimates from the dose that saturates a face, whereas the calculation is for its best site. The 12 chances that H₂ or CH₄ reacts at a collision with a metal were 1.6 decades off, too high in 12, which passes (rev-vdW-DF2 was 1.0 decades off, too high in 10, and passes). The 43 full layers' densities were 27% off, which misses. On metals the outcome was right for 42 of 43 molecules that react on heating, and 18 of 27 that leave whole, which misses. Another 5 of its slowest cases hadn't ended. No rate was checked for a precursor of Mo, Ru or Hf, on a native oxide, or for any precursor on a layer. These are calculated steps on ideal slabs, and no forecast of whether or where a film grows, even where the methods agree. A rule that we built on such steps called 22 of 50 published cases of selective deposition rightly (44%), where always saying “no selectivity” gets 25."], "members": [{"member": "AcOH [acetic acid]", "note": "Its binding on Mo(110) has these doubts. The bound molecule has a bond far longer than in the gas (C–O, by 20%), so it's only loosely called whole.", "r²SCAN+rVV10": -0.92, "rev-vdW-DF2": -0.76, "optB88-vdW": -0.68}, {"member": "BuSH [butanethiol]", "r²SCAN+rVV10": -1.28, "rev-vdW-DF2": -1.14, "optB88-vdW": -0.97}, {"member": "EtOH [ethanol]", "r²SCAN+rVV10": -0.21, "rev-vdW-DF2": -0.11, "optB88-vdW": -0.06}, {"member": "Hacac [acetylacetone (enol)]", "r²SCAN+rVV10": -2.21, "rev-vdW-DF2": -1.88, "optB88-vdW": -1.58}, {"member": "Si(nPr)(OMe)₃ [trimethoxy(propyl)silane]", "note": "Its binding on Mo(110) has these doubts. The bound molecule has a bond far longer than in the gas (Si–O, by 22%), so it's only loosely called whole.", "r²SCAN+rVV10": -1.11, "rev-vdW-DF2": -0.95, "optB88-vdW": -0.68}, {"member": "SiMe₂(NMe₂)₂ [bis(dimethylamino)dimethylsilane]", "note": "Its binding on Mo(110) has these doubts. The bound molecule comes within 3.0 Å of its periodic image, so its energy includes that contact.", "r²SCAN+rVV10": -1.08, "rev-vdW-DF2": -0.89, "optB88-vdW": -0.54}, {"member": "SiMe₃(NMe₂) [(dimethylamino)trimethylsilane]", "r²SCAN+rVV10": -0.62, "rev-vdW-DF2": -0.47, "optB88-vdW": -0.29}, {"member": "aniline", "r²SCAN+rVV10": -2.58, "rev-vdW-DF2": -2.34, "optB88-vdW": -1.96}, {"member": "butanal", "r²SCAN+rVV10": -1.89, "rev-vdW-DF2": -1.68, "optB88-vdW": -1.45}, {"member": "hexyne [3-hexyne]", "r²SCAN+rVV10": -3.77, "rev-vdW-DF2": -3.45, "optB88-vdW": -3.11}, {"member": "pyridine", "r²SCAN+rVV10": -2.49, "rev-vdW-DF2": -2.23, "optB88-vdW": -1.9}], "agreement": {"margin": 0.05, "all methods": {"on_each_member's_sign": {"agree": 11, "disagree": 0}, "on_each_pair's_order": {"agree": 52, "disagree": 1, "too_close_to_tell": 2}}, "rev-vdW-DF2 against r²SCAN+rVV10": {"on_each_member's_sign": {"agree": 11, "disagree": 0}, "on_each_pair's_order": {"agree": 54, "disagree": 0, "too_close_to_tell": 1}, "mean_difference": 0.205, "mean_absolute_difference_as_percent_of_the_mean_size": 12.4, "mean_absolute_difference_in_changes_between_members_as_percent_of_their_mean_size": 7.2}, "optB88-vdW against r²SCAN+rVV10": {"on_each_member's_sign": {"agree": 11, "disagree": 0}, "on_each_pair's_order": {"agree": 52, "disagree": 1, "too_close_to_tell": 2}, "mean_difference": 0.449, "mean_absolute_difference_as_percent_of_the_mean_size": 27.2, "mean_absolute_difference_in_changes_between_members_as_percent_of_their_mean_size": 17.0}}}]}